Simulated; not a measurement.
{"formula": "CuZn2Ga", "space_group": "Cmcm", "property": "electric field gradients and quadrupole couplings", "method": {"name": "r²SCAN", "program": "dft", "known_error": "In our tests on 74 crystals, 83 quadrupole couplings of various elements lay typically 10% from the measured ones, and within 25% four times in five, though small ones can be far off."}, "notes": ["The remaining notes are on the crystal's structure and ground state.", "The crystal's structure is within 0.1 Å of space group P6_3/mmc."], "caution": "Some of these results are doubtful; see the notes after them.", "values": {"sites": null}, "structure": {"cell": {"a": 4.18, "b": 7.2, "c": 7.657}, "sites": [["Cu", "4c", 0, 0.1653, 0.25], ["Zn", "8f", 0, 0.167, 0.5773], ["Ga", "4c", 0, 0.4993, 0.25]], "relaxed_in": "r²SCAN", "starting_structure": "a calculated one from the Alexandria database"}, "ground_state": {"method": "r²SCAN", "program": "dft", "energy_above_hull_meV_per_atom": 68, "magnetic_order": "none"}, "notes_on_the_results": {"notes": ["The gradients are for atoms at rest. Vzz is the tensor's principal value of largest size, in 10²¹ V/m², and η its asymmetry. C_Q is the size of eQVzz/h, for ⁶³Cu, which has spin 3/2 and Q = −220 mb (Stone, IAEA, INDC(NDS)-0833, 2021). None is given as a value, since a gradient at Cu didn't settle.", "The gradient at Cu didn't settle, since its Vzz of about +0.13 changes by 0.05 on a coarser mesh of k-points.", "Vzz at other sites: Zn −1.47, Ga +12.4.", "At another element's site that isn't called unsure, a coarser mesh of k-points may change the gradient by up to a quarter, or by 0.04 × 10²¹ V/m² where it is small."]}, "run_times": {"this_property": ["r²SCAN single point with electric field gradients, 2 runs (8 atoms): 22 s (1,792 k-points) and 40 s (3,600 k-points) on 16 vCPUs (Intel Xeon)."]}}